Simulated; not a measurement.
{"formula": "BaNiCr2O8", "space_group": "R-3", "property": "infrared spectrum", "method": {"name": "r²SCAN+U (U = 2.4 eV on Ni and 1 eV on Cr), from the harmonic vibrations at Γ and the Born charges, with those charges from Berry phases, and with the electronic permittivity in HSE06", "program": "dft", "known_error": "In our tests of r²SCAN on 200 measured infrared and Raman lines of 41 crystals, half of the frequencies were within 1.6% and nine in ten within 7%, soft ones worst, but no intensity was compared with a measurement; none of those tests was on a magnet."}, "notes": ["In our tests HSE06's electronic permittivity was 5% below the measured one in MnO, and 7 to 25% below PBEsol+U's in four oxides.", "By symmetry, the optical modes are 5Ag + 5Eg, seen in Raman spectra alone; and 6Au + 6Eu, seen in infrared spectra alone.", "Only a few kinds of bond are examined in naming a mode's motion, so it may also stretch others.", "The lines are at their harmonic, transverse frequencies. Stability away from Γ wasn't calculated. Intensities are areas, averaged over directions and for a mole of the formula as it's written. A relative one has the largest as 100, and is null where symmetry forbids the line. Brackets give the direction of the field that is absorbed. Only the main shares of the kinetic energy are given.", "The remaining notes are on the crystal's structure and ground state.", "In our tests on oxides of divalent Mn or Ni, the gap in r²SCAN with a U was mostly too narrow, by up to 1.8 eV.", "r²SCAN+U can choose the wrong magnetic order, or give one to a crystal that really has none."], "caution": "The crystal's structure or ground state is in some doubt; see the notes after the results.", "structure": {"cell": {"a": 5.009, "c": 21.837}, "sites": [["Ba", "3a", 0, 0, 0], ["Ni", "3b", 0, 0, 0.5], ["Cr", "6c", 0, 0, 0.2427], ["O", "6c", 0, 0, 0.318], ["O", "18f", 0.0106, 0.3618, 0.8879]], "relaxed_in": "r²SCAN+U (U = 2.4 eV on Ni and 1 eV on Cr)", "starting_structure": "a calculated one from the Alexandria database"}, "values": {"infrared_active_lines": 12, "strongest_line_cm-1": 905, "its_intensity_km_per_mol": 3934, "total_intensity_km_per_mol": 6595, "highest_polar_longitudinal_frequency_cm-1": 990, "lines": [{"frequency_cm-1": 93, "symmetry": "Eu (⊥ c)", "relative_intensity": 4, "raman_active": false, "kinetic_energy": "Ba 65%, O 15%"}, {"frequency_cm-1": 97, "symmetry": "Au (∥ c)", "relative_intensity": 2, "raman_active": false, "kinetic_energy": "Ba 67%, O 17%"}, {"frequency_cm-1": 131, "symmetry": "Eg", "relative_intensity": null, "raman_active": true, "kinetic_energy": "O 65%, Cr 35%", "motion": "shifts CrO₄ groups"}, {"frequency_cm-1": 153, "symmetry": "Eu (⊥ c)", "relative_intensity": 0, "raman_active": false, "kinetic_energy": "O 92%", "motion": "turns CrO₄ groups"}, {"frequency_cm-1": 177, "symmetry": "Ag", "relative_intensity": null, "raman_active": true, "kinetic_energy": "Cr 52%, O 48%", "motion": "shifts CrO₄ groups"}, {"frequency_cm-1": 194, "symmetry": "Eg", "relative_intensity": null, "raman_active": true, "kinetic_energy": "O 88%", "motion": "turns CrO₄ groups"}, {"frequency_cm-1": 204, "symmetry": "Au (∥ c)", "relative_intensity": 1, "raman_active": false, "kinetic_energy": "Ni 50%, O 41%"}, {"frequency_cm-1": 236, "symmetry": "Eu (⊥ c)", "relative_intensity": 12, "raman_active": false, "kinetic_energy": "Ni 66%, O 24%"}, {"frequency_cm-1": 291, "symmetry": "Ag", "relative_intensity": null, "raman_active": true, "kinetic_energy": "O 94%", "motion": "turns CrO₄ groups"}, {"frequency_cm-1": 296, "symmetry": "Au (∥ c)", "relative_intensity": 2, "raman_active": false, "kinetic_energy": "O 67%, Ni 24%", "motion": "turns CrO₄ groups"}, {"frequency_cm-1": 367, "symmetry": "Eu (⊥ c)", "relative_intensity": 0, "raman_active": false, "kinetic_energy": "O 93%", "motion": "bends CrO₄ groups"}, {"frequency_cm-1": 385, "symmetry": "Eg", "relative_intensity": null, "raman_active": true, "kinetic_energy": "O 98%", "motion": "bends CrO₄ groups"}, {"frequency_cm-1": 398, "symmetry": "Ag", "relative_intensity": null, "raman_active": true, "kinetic_energy": "O 89%", "motion": "bends CrO₄ groups"}, {"frequency_cm-1": 402, "symmetry": "Au (∥ c)", "relative_intensity": 3, "raman_active": false, "kinetic_energy": "O 76%, Cr 17%", "motion": "bends CrO₄ groups"}, {"frequency_cm-1": 429, "symmetry": "Eg", "relative_intensity": null, "raman_active": true, "kinetic_energy": "O 83%, Cr 17%", "motion": "bends CrO₄ groups"}, {"frequency_cm-1": 439, "symmetry": "Eu (⊥ c)", "relative_intensity": 3, "raman_active": false, "kinetic_energy": "O 79%, Cr 19%", "motion": "bends CrO₄ groups"}, {"frequency_cm-1": 895, "symmetry": "Au (∥ c)", "relative_intensity": 40, "raman_active": false, "kinetic_energy": "O 69%, Cr 31%", "motion": "stretches Cr–O antisymmetrically"}, {"frequency_cm-1": 902, "symmetry": "Eg", "relative_intensity": null, "raman_active": true, "kinetic_energy": "O 66%, Cr 34%", "motion": "stretches Cr–O antisymmetrically"}, {"frequency_cm-1": 905, "symmetry": "Eu (⊥ c)", "relative_intensity": 100, "raman_active": false, "kinetic_energy": "O 67%, Cr 33%", "motion": "stretches Cr–O antisymmetrically"}, {"frequency_cm-1": 905, "symmetry": "Ag", "relative_intensity": null, "raman_active": true, "kinetic_energy": "O 100%", "motion": "stretches Cr–O symmetrically"}, {"frequency_cm-1": 906, "symmetry": "Au (∥ c)", "relative_intensity": 0, "raman_active": false, "kinetic_energy": "O 100%", "motion": "stretches Cr–O symmetrically"}, {"frequency_cm-1": 951, "symmetry": "Ag", "relative_intensity": null, "raman_active": true, "kinetic_energy": "O 69%, Cr 31%", "motion": "stretches Cr–O antisymmetrically"}]}, "ground_state": {"method": "r²SCAN+U", "program": "dft", "energy_above_hull_meV_per_atom": 31, "magnetic_order": "ferromagnetic", "kind_of_order_is_decided_in_this_method": false}, "notes_on_the_results": {"notes": ["The Born charges, as means over directions and each element's atoms, are 2.74 for Ba, 2.46 for Ni, 3.36 for Cr and −1.49 for O. A line's dipole needn't follow from the mean Born charges, since their principal values run from −3.01 to −0.53 for O.", "The remaining notes are on the crystal's structure and ground state.", "The magnetic order is undecided, since the lowest states are too close to rank with confidence."]}, "run_times": {"this_property": ["r²SCAN+U finite-difference Γ-point phonons with their ground state (12 atoms, 81 k-points, spin-polarised): 89 s on 16 vCPUs (Intel Xeon).", "r²SCAN+U single point with Berry-phase polarisation, 13 runs (12 atoms, 6×6×6 k-mesh, spin-polarised): 11 to 50 s each on 16 vCPUs, summing to 4.9 min.", "HSE06 single point (12 atoms, 32 k-points, spin-polarised): 16 s on 16 vCPUs (AMD EPYC).", "HSE06 DFPT permittivity and Born charges with their ground state (12 atoms, 32 k-points, further k-points of its own for the field's response, spin-polarised): 2.4 min on 16 vCPUs (AMD EPYC).", "Together these used 2.4 vCPU-hours."]}}